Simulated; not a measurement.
{"formula": "Ba2Pd3Ga4Ge", "space_group": "P-4m2", "property": "orbital make-up of the electronic states", "method": {"name": "r²SCAN, with Löwdin's projections of the states", "program": "our DFT code", "known_error": "In our tests on 61 crystals, our DFT code and VASP agreed within 0.05 eV on a centre and 1 point on a share nine times in ten, but another choice of orbitals often changes a share by 10 to 60% of itself, and typically moves a centre by 0.1 eV, or by 0.3 for an early metal's d and 0.7 for a metal's p."}, "notes": ["Our DFT code projects the states on free atoms' orbitals, made orthogonal by Löwdin's method, and our own script averages over energy, so counts and shares are approximate.", "A shell's centre is the mean energy of the middle 80% of its filled states, over all its element's atoms, and its marks are the means around their 10% and 90% points. Its count includes its share of the bonds, so a formally empty shell has one too.", "Energies are from the Fermi level, and states are counted down to −12 eV, or −17 for Ba 5p, Ga 4s, Ga 4p, Ge 4s and Ge 4p. A shell may have gaps between its marks, so its centre is a mean and needn't be a level. Weight in a distant band can pull a mark far out, and the centre too.", "Densities of states are of both spins, and are converged to about 5%, except beside narrow peaks and in dips. Those at the Fermi level are averaged over about 0.1 eV, so beside a steep edge they take in its tail.", "The rest of the states lies in shells that aren't named, such as most elements' outer s, or in no orbital, as between the atoms. Most metals' empty p shells aren't projected on, so their neighbours' counts and shares take in part of that weight.", "The empty d shell of Ba is projected on for the shares, and not for the counts.", "The d shell of Ba is wide enough to take in part of the neighbours' states, so its weight at the Fermi level can be too high.", "These states are calculated without spin–orbit coupling, which would split Ba 5p."], "structure": {"cell": {"a": 4.511, "c": 10.582}, "sites": [["Ba", "2g", 0, 0.5, 0.2481], ["Pd", "1a", 0, 0, 0], ["Pd", "2g", 0, 0.5, 0.6204], ["Ga", "1c", 0.5, 0.5, 0.5], ["Ga", "1d", 0, 0, 0.5], ["Ga", "2g", 0, 0.5, 0.8693], ["Ge", "1b", 0.5, 0.5, 0]], "relaxed_in": "r²SCAN", "starting_structure": "a calculated one from the Alexandria database"}, "values": {"filled_shells": {"Ba 5p": {"electrons_per_atom": 5.9, "centre_eV": -13.41, "lower_mark_eV": -13.6, "upper_mark_eV": -12.0}, "Pd 4d": {"electrons_per_atom": 9.4, "centre_eV": -3.17, "lower_mark_eV": -4.3, "upper_mark_eV": -2.0}, "Ga 4s": {"electrons_per_atom": 1.3, "centre_eV": -6.1, "lower_mark_eV": -8.7, "upper_mark_eV": -1.4}, "Ga 4p": {"electrons_per_atom": 2.2, "centre_eV": -2.82, "lower_mark_eV": -8.2, "upper_mark_eV": -0.3}, "Ge 4s": {"electrons_per_atom": 1.4, "centre_eV": -8.29, "lower_mark_eV": -10.4, "upper_mark_eV": -2.6}, "Ge 4p": {"electrons_per_atom": 2.9, "centre_eV": -3.26, "lower_mark_eV": -7.5, "upper_mark_eV": -0.7}}, "states_at_the_fermi_level_per_eV_per_atom": 0.52, "mean_states_per_eV_per_atom_in_ranges_from_the_fermi_level": {"−1.5 to 0 eV": 0.42, "−0.3 to 0 eV": 0.53, "0 to 0.3 eV": 0.54, "0 to 1.5 eV": 0.44}, "shares_at_the_fermi_level_percent": {"Ga 4p": 47, "Ba 5d": 22, "Pd 4d": 13, "Ga 4s": 5, "Ge 4p": 5, "Ge 4s": 1, "the rest": 8}, "states_at_the_fermi_level_per_eV_per_atom_of_its_element": {"Ba 5d": 0.56, "Pd 4d": 0.22, "Ga 4s": 0.066, "Ga 4p": 0.6, "Ge 4s": 0.074, "Ge 4p": 0.25}}, "ground_state": {"method": "r²SCAN", "program": "our DFT code", "energy_above_hull_meV_per_atom": 68, "magnetic_order": "none"}, "notes_on_the_results": {"notes": ["Within 1.5 eV of the Fermi level the density of states, per eV and atom and averaged over about 0.1 eV, is highest (0.58) at +0.30 eV. Within 1.5 eV of the Fermi level it is lowest (0.30) at the upper end of that range."]}, "run_times": {"this_property": ["Our DFT code, r²SCAN single point with density of states, 2 runs (10 atoms, 256 k-points, 1,575-point k-mesh for the density of states): 32 to 34 s each on 16 vCPUs (AMD EPYC).", "Of these, the runs added for the analysis of the shells (methods run: r²SCAN) used 9.1 vCPU-minutes.", "Of these, the runs added for the analysis of the Fermi level (methods run: r²SCAN) used 8.5 vCPU-minutes.", "A calculation may also rest on runs that weren't added for it."]}}